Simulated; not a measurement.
{"formula": "GeSb4S7", "space_group": "P2_1/m", "property": "point defect", "of": {"defect": "interstitial Sb"}, "method": {"name": "HSE06 supercell at one k-point, with the atoms held where r²SCAN+rVV10 left them after a search in PBEsol, and corrected for its size", "program": "VASP 6.6.1, with our DFT code for the band gap and the permittivities, and pydefect 0.10.1 for the correction", "known_error": "This sort of defect wasn't checked systematically, but donors' levels deeper than 0.1 eV were 0.3 eV from measured ones on average, and anion vacancies' 0.5 eV."}, "notes": ["Charges from +3 to −3 were calculated, in a supercell of 72 atoms whose images lie 11.3 Å apart. There, at one mean-value k-point, away from Γ, VASP relaxed 25 defect structures with PBEsol, and then, with r²SCAN+rVV10, the best at each charge that the defect held. A relaxation stops, often at its first step in the second functional, once it is predicted to gain under 4 meV more in the first or 8 meV in the second, and that gain is counted. One that runs out of steps may have up to 50 meV left. The size correction (after Kumagai and Oba) uses a static permittivity of 11 to 90 by axis.", "The search stops at a charge of +3, though the defect has more electrons to lose. So a level may be missing where the Fermi level is low.", "Only its likeliest places were calculated, so a lower one may have been missed. Only the nearest neighbours are listed, so longer bonds may be left out.", "The remaining notes are on the crystal's structure and ground state.", "The gap in r²SCAN+rVV10 is typically 20 to 30% too narrow, by our tests."], "caution": "The crystal's structure or ground state is in some doubt; see the notes after the results.", "structure": {"cell": {"a": 11.343, "b": 3.814, "c": 13.97, "beta": 104.97}, "sites": [["Ge", "2e", 0.1377, 0.25, 0.2924], ["Sb", "2e", 0.4245, 0.25, 0.8759], ["Sb", "2e", 0.555, 0.25, 0.613], ["Sb", "2e", 0.8378, 0.25, 0.0272], ["Sb", "2e", 0.8479, 0.25, 0.4515], ["S", "2e", 0.0099, 0.25, 0.6088], ["S", "2e", 0.026, 0.25, 0.8923], ["S", "2e", 0.261, 0.25, 0.4617], ["S", "2e", 0.3926, 0.25, 0.0434], ["S", "2e", 0.5409, 0.25, 0.3172], ["S", "2e", 0.7386, 0.25, 0.7524], ["S", "2e", 0.7467, 0.25, 0.1744]], "relaxed_in": "r²SCAN+rVV10", "starting_structure": "a guess, made by putting other elements into another crystal's structure, and relaxing or resizing it with learned potentials"}, "values": {"host_band_gap_eV": 1.63, "stable_charges": [3, -1], "further_charges_may_be_stable": true, "transition_levels": [{"charges": "+3/-1", "above_valence_band_eV": 1.12, "below_conduction_band_eV": 0.5}]}, "ground_state": {"method": "r²SCAN+rVV10", "program": "our DFT code", "energy_above_hull_meV_per_atom": 25, "magnetic_order": "none"}, "notes_on_the_results": {"notes": ["VASP then ran HSE06 on seven of the defect's structures and on the perfect cell, with the atoms held. Those are the states that were stable in r²SCAN or might become so, and the hybrid hasn't tested any other charge. The valence-band top is the perfect cell's highest level, moved by r²SCAN's step from its k-point to the true top, and the gap of 1.6 eV is HSE06's by our DFT code. These values leave out spin–orbit coupling, which narrows the ground state's gap by 0.03 eV.", "As the Fermi level rises through the gap, the defect's charge goes from +3 to −1. (+3/−1) lies 1.12 eV above the valence-band top and 0.50 eV below the conduction-band bottom. It takes more than one electron at once (negative U), and there the charge +2 lies 0.29 eV higher, +1 lies 0.09 eV higher and 0 lies 0.04 eV higher.", "Counting from the valence-band top, the study from r²SCAN+rVV10's energies, in the same gap, has (+3/−1) at 1.12 eV; (−1/−2) at 1.49 eV.", "At a charge of +3, it has 4 S at 2.44 to 2.69 Å. At a charge of −1, it has 1 S at 2.45 Å and 1 Sb at 2.81 Å, and one S atom has moved 1.4 Å off its site.", "The remaining notes are on the crystal's structure and ground state.", "Learned potentials relaxed some other structures of this formula and put them higher, and DFT didn't calculate them, so one may still be lower."]}, "run_times": {"this_property": ["Our DFT code, r²SCAN single point (24 atoms, 18 k-points): 16 s on 4 vCPUs (AMD EPYC).", "Our DFT code, r²SCAN single point (24 atoms, 72 k-points): 10 s on 16 vCPUs (AMD EPYC).", "Our DFT code, r²SCAN single point with band energies, 3 runs (24 atoms): from 12 s (42 k-points, bands at 4 k-points) to 15 s (18 k-points, bands at 26 k-points) on 16 vCPUs (AMD EPYC), summing to 42 s.", "Our DFT code, HSE06 single point with band energies (24 atoms, 30 k-points, bands at 4 k-points): 5.1 min on 32 vCPUs (AMD EPYC).", "Our DFT code, r²SCAN DFPT Γ-point phonons, permittivity and Born charges with their ground state (24 atoms, 42 k-points, further k-points of its own for the field's response): 3.6 min on 16 vCPUs (AMD EPYC).", "Our DFT code, r²SCAN DFPT Γ-point phonons with their ground state (24 atoms, 160 k-points): 11 min on 16 vCPUs (AMD EPYC).", "pydefect, finite-size charge corrections, 35 runs: 2 to 5 s each on 4 vCPUs (Intel Xeon), summing to 98 s.", "Its runs, timed or not, include those on the perfect crystal, and the semilocal search for the defect's structures."]}}